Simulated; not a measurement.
{"formula": "Li2SrMnCl6", "space_group": "R3", "property": "Bader charges", "method": {"name": "r²SCAN+U (U = 1.7 eV on Mn), with Bader's analysis of the density", "program": "our DFT code", "known_error": "In our tests on over 100 crystals, our DFT code's and VASP's mean charges of an element differed by 0.01 e in the median, and by about 0.3 e at most, in perchlorates, where our DFT code's match a calculation with all the electrons."}, "notes": ["A Bader charge is not an oxidation state: in a salt it's usually smaller, and in an alloy it also counts how the atoms share the space.", "Our own script averages the atoms' charges, and gives any maximum of the density on a bond between two like atoms of a non-metal or metalloid to those atoms.", "The remaining notes are on the crystal's structure and ground state.", "In our tests on five chlorides and bromides, the gap in r²SCAN with a U was up to 1.5 eV too narrow.", "r²SCAN+U can choose the wrong magnetic order, or give one to a crystal that really has none."], "caution": "The crystal's structure or ground state is in some doubt; see the notes after the results.", "structure": {"cell": {"a": 6.629, "c": 18.12}, "sites": [["Li", "3a", 0, 0, 0], ["Li", "3a", 0, 0, 0.4931], ["Sr", "3a", 0, 0, 0.2026], ["Mn", "3a", 0, 0, 0.6931], ["Cl", "9b", 0.0037, 0.3393, 0.7606], ["Cl", "9b", 0.0161, 0.6184, 0.2673]], "relaxed_in": "r²SCAN+U (U = 1.7 eV on Mn)", "starting_structure": "a calculated one from the Alexandria database"}, "values": {"mean_charges_e": {"Li": 0.92, "Sr": 1.64, "Mn": 1.48, "Cl": -0.82}, "mean_basin_volumes_Å3": {"Li": 3.8, "Sr": 18.9, "Mn": 11.8, "Cl": 31.8}}, "ground_state": {"method": "r²SCAN+U", "program": "our DFT code", "energy_above_hull_meV_per_atom": 45, "magnetic_order": "ferromagnetic", "kind_of_order_is_decided_in_this_method": false}, "notes_on_the_results": {"notes": ["The remaining notes are on the crystal's structure and ground state.", "The magnetic order is undecided, since the lowest states are too close to rank with confidence.", "The gap depends on the order: in r²SCAN+U and on the same k-points, another state, with opposed spins and no net moment, has a gap that is 0.06 eV wider."]}, "run_times": {"this_property": ["Our DFT code, r²SCAN+U single point with Bader charges (10 atoms, 196 k-points, spin-polarised): 23 s on 16 vCPUs (Intel Xeon)."]}}